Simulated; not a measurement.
{"formula": "Rb6InP3S14", "space_group": "C2/c", "property": "Bader charges", "method": {"name": "r²SCAN+rVV10, with Bader's analysis of the density", "program": "our DFT code", "known_error": "In our tests on over 100 crystals, our DFT code's and VASP's mean charges of an element differed by 0.01 e in the median, and by about 0.3 e at most, in perchlorates, where our DFT code's match a calculation with all the electrons."}, "notes": ["Sites are numbered by element in the order of the structure's list, and are given only where an element's atoms differ by 0.05 e or more.", "A Bader charge is not an oxidation state: in a salt it's usually smaller, and in an alloy it also counts how the atoms share the space.", "Our own script averages the atoms' charges, and gives any maximum of the density on a bond between two like atoms of a non-metal or metalloid to those atoms.", "The remaining notes are on the crystal's structure and ground state.", "The gap in r²SCAN+rVV10 is typically 20 to 30% too narrow, by our tests."], "values": {"mean_charges_e": {"Rb": 0.83, "In": 1.42, "P": 1.67, "S": -0.82}, "charges_of_unlike_sites_e": {"S1": -0.92, "S2": -0.5, "S3": -1.0, "S4": -0.42, "S5": -0.89, "S6": -0.98, "S7": -1.01}, "mean_basin_volumes_Å3": {"Rb": 28.1, "In": 15.9, "P": 9.9, "S": 31.9}}, "structure": {"cell": {"a": 19.552, "b": 10.961, "c": 12.952, "beta": 107.24}, "sites": [["Rb", "8f", 0.0932, 0.118, 0.0877], ["Rb", "8f", 0.1171, 0.3183, 0.4891], ["Rb", "8f", 0.215, 0.1143, 0.852], ["In", "4e", 0, 0.632, 0.25], ["P", "4e", 0, 0.943, 0.25], ["P", "8f", 0.1938, 0.4678, 0.8294], ["S", "8f", 0.0435, 0.1756, 0.66], ["S", "8f", 0.0428, 0.4803, 0.1288], ["S", "8f", 0.075, 0.0473, 0.3519], ["S", "8f", 0.1257, 0.3921, 0.239], ["S", "8f", 0.1302, 0.3747, 0.9052], ["S", "8f", 0.2325, 0.3621, 0.7343], ["S", "8f", 0.233, 0.0707, 0.5667]], "relaxed_in": "r²SCAN+rVV10", "starting_structure": "a measured one from the Crystallography Open Database"}, "ground_state": {"method": "r²SCAN+rVV10", "program": "our DFT code", "energy_above_hull_meV_per_atom": 0, "magnetic_order": "none"}, "run_times": {"this_property": ["Our DFT code, r²SCAN+rVV10 single point with Bader charges (48 atoms, 30 k-points): 48 s on 16 vCPUs (AMD EPYC)."]}}